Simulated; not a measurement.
{"formula": "InGeO3", "space_group": "P-31m", "property": "band gap", "method": {"name": "HSE06, without phonons or spin–orbit coupling, but for the values that name the coupling", "program": "dft", "known_error": "In our tests on 31 oxides and halides of Zn, Cd, Ga, In, Ge, Sn or Sb, HSE06's gap was nearly always narrower than the measured one, by 0.55 eV on average."}, "notes": ["HSE06's band edges were sought on its k-mesh, at points where the ground state's bands lie at or near their edges, and where its own levels pointed to a narrower gap. So a place that symmetry doesn't fix is usually taken from those bands, and is only rough.", "Coordinates of k are in the reciprocal axes of the conventional cell."], "values": {"band_gap_eV": 2.74, "gap_type": "indirect", "valence_top_at": "near k = (0.65, −0.31, 0.31)", "conduction_bottom_at": "A", "least_direct_gap_eV": 3.03, "least_direct_gap_at": "A", "band_gap_with_spin_orbit_eV": 2.74}, "structure": {"cell": {"a": 5.316, "c": 5.959}, "sites": [["In", "2c", "1/3", "2/3", 0], ["Ge", "2e", 0, 0, 0.2967], ["O", "6k", 0.317, 0, 0.1973]], "relaxed_in": "r²SCAN", "starting_structure": "a calculated one from the Alexandria database"}, "ground_state": {"method": "r²SCAN", "program": "dft", "energy_above_hull_meV_per_atom": 82, "band_gap_eV": 1.92, "magnetic_order": "none"}, "notes_on_the_results": {"notes": ["Spin–orbit coupling doesn't change the gap in r²SCAN on this structure, and so is taken not to change HSE06's."]}, "run_times": {"this_property": ["HSE06 single point with band energies (10 atoms, 81 k-points, bands at 2 k-points): 16 s on 16 vCPUs (AMD EPYC).", "r²SCAN+SOC single point with band energies (10 atoms, 81 k-points, with a search for the band edges over many further k-points): 8 s on 16 vCPUs (AMD EPYC).", "Together these used 6.4 vCPU-minutes.", "Of these, the runs added for a study of the band edges with spin–orbit coupling (methods run: r²SCAN+SOC) used 2.1 vCPU-minutes.", "A calculation may also rest on runs that weren't added for it."]}}